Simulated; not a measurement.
{"formula": "Zr4Fe3Rh", "space_group": "Pmmm", "property": "orbital make-up of the electronic states", "method": {"name": "r²SCAN, with Löwdin's projections of the states", "program": "our DFT code", "known_error": "In our tests on 61 crystals, our DFT code and VASP agreed within 0.05 eV on a centre and 1 point on a share nine times in ten, but another choice of orbitals often changes a share by 10 to 60% of itself, and typically moves a centre by 0.1 eV, or by 0.3 for an early metal's d and 0.7 for a metal's p."}, "notes": ["Our DFT code projects the states on free atoms' orbitals, made orthogonal by Löwdin's method, and our own script averages over energy, so counts and shares are approximate.", "A shell's centre is the mean energy of the middle 80% of its filled states, over all its element's atoms, and its marks are the means around their 10% and 90% points. Its count includes its share of the bonds, so a formally empty shell has one too.", "Energies are from the Fermi level, and states are counted down to −12 eV, or −17 for Zr 4d. A shell may have gaps between its marks, so its centre is a mean and needn't be a level. Weight in a distant band can pull a mark far out, and the centre too.", "Densities of states are of both spins, and are converged to about 5%, except beside narrow peaks and in dips. Those at the Fermi level are averaged over about 0.1 eV, so beside a steep edge they take in its tail.", "The rest of the states lies in shells that aren't named, such as most elements' outer s, or in no orbital, as between the atoms. Most metals' empty p shells aren't projected on, so their neighbours' counts and shares take in part of that weight.", "The remaining notes are on the crystal's structure and ground state.", "r²SCAN puts the magnetic metals Cr, Fe and Co too low in energy beside many of their compounds, so one that has been made can seem unstable, most of all where that element is among its competing phases.", "r²SCAN can give a metal moments that are too large, or that the real one lacks, and can choose the wrong order."], "caution": "The crystal's structure or ground state is in some doubt; see the notes after the results.", "structure": {"cell": {"a": 3.219, "b": 4.592, "c": 9.113}, "sites": [["Zr", "1a", 0, 0, 0], ["Zr", "1c", 0, 0, 0.5], ["Zr", "2r", 0, 0.5, 0.2423], ["Fe", "1f", 0.5, 0.5, 0], ["Fe", "2s", 0.5, 0, 0.2524], ["Rh", "1h", 0.5, 0.5, 0.5]], "relaxed_in": "r²SCAN", "starting_structure": "a calculated one from the Alexandria database"}, "values": {"filled_shells": {"Zr 4d": {"electrons_per_atom": 3.1, "centre_eV": -2.25, "lower_mark_eV": -4.0, "upper_mark_eV": -0.6}, "Fe 3d": {"electrons_per_atom": 6.9, "centre_eV": -1.71, "lower_mark_eV": -3.1, "upper_mark_eV": -0.5}, "Rh 4d": {"electrons_per_atom": 8.3, "centre_eV": -3.2, "lower_mark_eV": -4.2, "upper_mark_eV": -1.6}}, "states_at_the_fermi_level_per_eV_per_atom": 0.77, "mean_states_per_eV_per_atom_in_ranges_from_the_fermi_level": {"−1.5 to 0 eV": 1.16, "−0.3 to 0 eV": 0.87, "0 to 0.3 eV": 0.63, "0 to 1.5 eV": 0.78}, "shares_at_the_fermi_level_percent": {"Fe 3d": 49, "Zr 4d": 28, "Rh 4d": 6, "the rest": 17}, "states_at_the_fermi_level_per_eV_per_atom_of_its_element": {"Zr 4d": 0.44, "Fe 3d": 1.0, "Rh 4d": 0.35}}, "ground_state": {"method": "r²SCAN", "program": "our DFT code", "energy_above_hull_meV_per_atom": 89, "magnetic_order": "ferrimagnetic", "kind_of_order_is_decided_in_this_method": false}, "notes_on_the_results": {"notes": ["Within 1.5 eV of the Fermi level the density of states, per eV and atom and averaged over about 0.1 eV, is highest (1.77) at the lower end of that range. Within 1.5 eV of the Fermi level it is lowest (0.53) at +0.35 eV.", "The remaining notes are on the crystal's structure and ground state.", "The magnetic order is undecided, since the lowest states are too close to rank with confidence."]}, "run_times": {"this_property": ["Our DFT code, r²SCAN single point with density of states (8 atoms, 352 k-points, 2,240-point k-mesh for the density of states, spin-polarised): 68 s on 16 vCPUs (AMD EPYC)."]}}